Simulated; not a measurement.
{"formula": "Mn2N", "space_group": "P4_2/mnm", "property": "orbital make-up of the electronic states", "method": {"name": "r²SCAN, with Löwdin's projections of the states", "program": "our DFT code", "known_error": "In our tests on 61 crystals, our DFT code and VASP agreed within 0.05 eV on a centre and 1 point on a share nine times in ten, but another choice of orbitals often changes a share by 10 to 60% of itself, and typically moves a centre by 0.1 eV, or by 0.3 for an early metal's d and 0.7 for a metal's p."}, "notes": ["Our DFT code projects the states on free atoms' orbitals, made orthogonal by Löwdin's method, and our own script averages over energy, so counts and shares are approximate.", "A shell's centre is the mean energy of the middle 80% of its filled states, over all its element's atoms, and its marks are the means around their 10% and 90% points. Its count includes its share of the bonds, so a formally empty shell has one too.", "What a shell has below the lowest energy that is counted, as in the 2s bands of N, O and F, is left out, so its count can be short.", "Energies are from the Fermi level, and states are counted down to −12 eV. A shell may have gaps between its marks, so its centre is a mean and needn't be a level. Weight in a distant band can pull a mark far out, and the centre too.", "Densities of states are of both spins, and are converged to about 5%, except beside narrow peaks and in dips. Those at the Fermi level are averaged over about 0.1 eV, so beside a steep edge they take in its tail.", "The rest of the states lies in shells that aren't named, such as most elements' outer s, or in no orbital, as between the atoms. Most metals' empty p shells aren't projected on, so their neighbours' counts and shares take in part of that weight.", "The remaining notes are on the crystal's structure and ground state.", "r²SCAN can give a metal moments that are too large, or that the real one lacks, and can choose the wrong order.", "r²SCAN's large moments on Mn made several metals' volumes over 5% too large in our tests."], "structure": {"cell": {"a": 4.81, "c": 2.951}, "sites": [["Mn", "4f", 0.2972, 0.2972, 0], ["N", "2a", 0, 0, 0]], "relaxed_in": "r²SCAN", "starting_structure": "a calculated one from the Alexandria database"}, "values": {"filled_shells": {"Mn 3d": {"electrons_per_atom": 5.5, "centre_eV": -3.19, "lower_mark_eV": -6.2, "upper_mark_eV": -1.2}, "N 2p": {"electrons_per_atom": 4.4, "centre_eV": -5.97, "lower_mark_eV": -7.6, "upper_mark_eV": -2.1}}, "states_at_the_fermi_level_per_eV_per_atom": 0.29, "mean_states_per_eV_per_atom_in_ranges_from_the_fermi_level": {"−1.5 to 0 eV": 0.47, "−0.3 to 0 eV": 0.26, "0 to 0.3 eV": 0.32, "0 to 1.5 eV": 0.55}, "shares_at_the_fermi_level_percent": {"Mn 3d": 73, "N 2p": 9, "the rest": 17}, "states_at_the_fermi_level_per_eV_per_atom_of_its_element": {"Mn 3d": 0.32, "N 2p": 0.079}}, "ground_state": {"method": "r²SCAN", "program": "our DFT code", "energy_above_hull_meV_per_atom": 5, "magnetic_order": "antiferromagnetic"}, "notes_on_the_results": {"notes": ["Within 1.5 eV of the Fermi level the density of states, per eV and atom and averaged over about 0.1 eV, is highest (1.13) at −1.20 eV. Within 1.5 eV of the Fermi level it is lowest (0.20) at −0.60 eV.", "The remaining notes are on the crystal's structure and ground state.", "The crystal's relaxation began in space group Pnnm with 6 atoms in the primitive cell, and ended within 0.03 Å of the higher symmetry of space group P4_2/mnm."]}, "run_times": {"this_property": ["Our DFT code, r²SCAN single point with density of states (12 atoms, 8×8×8 k-mesh, 15×15×15 k-mesh for the density of states, spin-polarised): 2.1 min on 16 vCPUs (AMD EPYC)."]}}